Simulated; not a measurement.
{"formula": "Pt5InP", "space_group": "P4/mmm", "property": "optical response and colour of a metal", "method": {"name": "r²SCAN", "program": "dft", "known_error": "In our tests on 21 metals, its reflectance near 633 nm missed the measured one by 4 percentage points in the median, but by 19 to 28 in copper, TiN and AuAl₂, and in an earlier test by 38 in VN."}, "notes": ["The spectrum is that of independent particles, without local fields or spin–orbit coupling. The free electrons' damping isn't calculated, but taken as 0.1 eV. The transitions between bands are smeared by 0.1 eV, and their lifetimes, which would smooth peaks and dips, are left out.", "A reflectance is a flat surface's at normal incidence, and the colour is that of its mirror reflection in daylight. They and ε are means over polarisations. The film is free-standing and has that mean ε, and the sunlight is AM1.5G. The sphere is far smaller than the wavelength, and a value for a range is a mean over photon energy.", "The lowest plasmon is taken as the first energy at which ε₁ rises through zero with an ε₂ under 2, or under 5 if that zero is sharp. The strongest peak of energy loss can lie far higher. Over 8 eV ε₁ often grazes zero, so the plasmon can be many eV wide, and another zero could have counted. Its energy hasn't been tested against measurement."], "values": {"unscreened_plasma_energy_of_free_electrons_eV": 3.48, "least_unscreened_plasma_energy_over_polarisations_eV": 3.24, "polarisation_of_plasmon_and_onset": "along c", "lowest_plasmon_eV": 17.41, "interband_onset_eV": null, "reflectance_percent": {"450 nm": 59, "550 nm": 59, "633 nm": 58, "650 nm": 59}, "permittivity_at_633_nm": {"ε1": 1.6, "ε2": 28}, "interband_ε2": {"0.5 eV": 11, "0.75 eV": 22, "1 eV": 39, "1.25 eV": 49, "1.5 eV": 40, "2 eV": 28, "3 eV": 15, "5 eV": 7.3}, "colour_CIELAB": {"L*": 81, "a*": 0, "b*": 0, "C*": 0}, "sunlight_absorbed_by_an_opaque_piece_percent": 41, "daylight_through_a_10_nm_film_percent": 16, "width_of_hyperbolic_range_eV": 0.0, "absorption_of_a_small_sphere_in_water_um2_per_um3": {"400 to 700 nm": 13, "700 to 1350 nm": 3.0}, "mean_interband_ε2_from_800_to_2500_nm": 34}, "structure": {"cell": {"a": 3.963, "c": 7.025}, "sites": [["Pt", "1a", 0, 0, 0], ["Pt", "4i", 0, 0.5, 0.2976], ["In", "1c", 0.5, 0.5, 0], ["P", "1b", 0, 0, 0.5]], "relaxed_in": "r²SCAN", "starting_structure": "a calculated one from the Materials Project"}, "ground_state": {"method": "r²SCAN", "program": "dft", "energy_above_hull_meV_per_atom": 0, "magnetic_order": "none"}, "notes_on_the_results": {"notes": ["The free electrons' plasma energy is 3.48 eV (3.2 across c and 3.9 along c). The plasmon is given for light polarised along c, where the crystal conducts best. That polarisation's ε₁ first rises through zero at 0.52 eV, but with an ε₂ of 24 that is too damped to count as a plasmon. The lowest zero that is sharp, or has little loss, is the plasmon at 17.41 eV.", "Up to 8 eV, the mean ε₂ of the transitions between bands has a local peak of 49 at 1.2 eV. For light polarised along c, the ε₂ of the transitions between bands is already over 1 at 0.3 eV, the lowest energy that is looked at, so no onset is given. A clear window, in which it stays under 1 just above the plasmon, is looked for only where the plasmon lies under 5 eV.", "At 633 nm, by axis, ε is 3.4 + 29i across c and −1.9 + 26i along c.", "The absorption of a small sphere of it in water has no strong, clear peak between 0.5 and 5 eV, but rises to 55 μm² per μm³ by 5 eV. The sphere's plasmon needs ε₁ near −3.5 and a small ε₂.", "From 1.79 eV to 2.17 eV, ε₁ is negative for one polarisation and positive for another, and that is the widest of several such stretches. But to count as hyperbolic it has to be larger in size than ε₂ in both, and no such range is 0.05 eV wide. Within that stretch it comes nearest at 2.07 eV, where ε is 3.1 + 30i across c and −2.5 + 25i along c."]}, "run_times": {"this_property": ["r²SCAN single point with independent-particle optics (7 atoms, 512 k-points, 59 empty bands): 6.2 min on 4 vCPUs (AMD EPYC)."]}}